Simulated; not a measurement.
{"formula": "MgZr2Au", "space_group": "P4mm", "property": "plasma frequency and Fermi velocity", "method": {"name": "r²SCAN", "program": "The DFT code and BoltzTraP2 26.3.1", "known_error": "In our tests on 28 metals, its plasma frequencies missed the measured ones by 13% in the median and were mostly too high, most of all in the magnets Fe and FeSn, at 1.7 and 2.6 times the measured."}, "notes": ["BoltzTraP2 interpolated the bands from 234 irreducible k-points. The sums over the Fermi surface are at 300 K, without spin–orbit coupling. The plasma frequency is Drude's, unscreened. All electrons are taken to have one mean free path λ, which isn't calculated. Correlations that make electrons heavier are left out."], "structure": {"cell": {"a": 3.226, "c": 8.117}, "sites": [["Mg", "1a", 0, 0, 0], ["Zr", "1a", 0, 0, 0.4377], ["Zr", "1b", 0.5, 0.5, 0.7034], ["Au", "1b", 0.5, 0.5, 0.203]], "relaxed_in": "r²SCAN", "starting_structure": "a calculated one from the Alexandria database"}, "values": {"plasma_frequency_eV": 3.94, "rms_fermi_velocity_1e5_m_per_s": 5.68, "resistivity_times_mean_free_path_1e-16_ohm_m2": 19.2, "lowest_plasma_frequency_eV": 3.88, "highest_plasma_frequency_eV": 3.98, "resistivity_times_mean_free_path_along_best_axis_1e-16_ohm_m2": 18.6, "resistivity_times_mean_free_path_along_worst_axis_1e-16_ohm_m2": 19.6}, "ground_state": {"method": "r²SCAN", "program": "dft", "energy_above_hull_meV_per_atom": 56, "magnetic_order": "none"}, "notes_on_the_results": {"notes": ["The plasma frequency is 3.98 eV in the ab plane and 3.88 along c, with a root mean square of 3.94. On their own k-mesh, these sums have 0.39 states per eV and atom at the Fermi level.", "The resistivity times λ is 19.6 × 10⁻¹⁶ Ω m² in the ab plane and 18.6 along c, with a harmonic mean of 19.2."]}, "run_times": {"this_property": ["r²SCAN single point with band energies, 3 runs (4 atoms, 576 k-points): from 12 s (bands at 92 k-points) to 24 s (bands at 320 k-points) on 4 vCPUs (AMD EPYC), summing to 55 s.", "BoltzTraP2, band interpolation and Boltzmann transport, 2 runs (4 atoms, 4 bands): 6 s (92 irreducible k-points) and 6 s (234 irreducible k-points) on 4 vCPUs (AMD EPYC).", "Together these used 4.5 vCPU-minutes."]}}